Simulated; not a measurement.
{"formula": "SrMgSi", "space_group": "Pnma", "property": "vacancy", "of": {"defect": "Sr vacancy", "charge": 0}, "method": {"name": "r²SCAN supercell, relaxed in a fixed cell", "program": "dft", "known_error": "In 25 pure metals the vacancy's energy was 0.3 eV from the measured one on average and up to 1.1 eV off, and five vacancies other than O's in compounds with a gap were 0.2 to 1.1 eV too low; no alloy or metallic compound was checked, and of magnetic compounds only two oxides, whose O vacancies were 0.3 and 0.9 eV too high."}, "notes": ["It is in a supercell of 72 atoms that repeats every 11.5 Å.", "In the compound the chemical potential of Sr is at most its element's, and wherever it is lower, the vacancy costs less by as much.", "This functional tends to spread holes that may really be localised, with a distortion and a deep level, and no starting structure was made to localise a single one.", "Only the neutral defect was calculated, though in a crystal with a gap a charged one may cost less.", "The remaining notes are on the crystal's structure and ground state.", "A real form can lie above another if it is made at high pressure or temperature. DFT can also misrank two forms, as r²SCAN puts rutile above anatase, and hcp Co above bcc."], "caution": "Some of these results are doubtful; see the notes after them.", "structure": {"cell": {"a": 7.82, "b": 4.597, "c": 8.476}, "sites": [["Sr", "4c", 0.0139, 0.25, 0.1843], ["Mg", "4c", 0.1427, 0.25, 0.5646], ["Si", "4c", 0.2824, 0.25, 0.8923]], "relaxed_in": "r²SCAN", "starting_structure": "a calculated one from the Materials Project"}, "values": {"formation_energy_with_its_atom_put_in_its_element_eV": 2.29, "the_same_with_no_atom_moved_eV": 2.86, "element_as": "fcc Sr (space group Fm-3m, ferromagnetic in r²SCAN, unlike the real metal; the moments lower that metal by about 8 meV per Sr atom)", "change_of_net_moment_muB": 0.0}, "ground_state": {"method": "r²SCAN", "program": "dft", "energy_above_hull_meV_per_atom": 12, "magnetic_order": "none"}, "notes_on_the_results": {"notes": ["Relaxing moves the nearest atoms: 5 Si by 0.09 Å outwards on average; 6 Mg by 0.06 to 0.32 Å inwards; 2 Sr by 0.20 Å inwards.", "The crystal's gap in r²SCAN is 0.24 eV, and the vacancy leaves 2.0 holes in the valence band or near it. Electrons or holes crowd the band of so small a cell, and an estimate of that, 0.39 eV, has been taken off the energy. Even so, the vacancy's energy can lie 0.5 eV from a lone one's.", "A learned potential (PET-OMat) gave DFT its first guess, and found no other low minimum by pushing the atoms around this vacancy. From the undistorted crystal, DFT reached the same energy.", "The remaining notes are on the crystal's structure and ground state.", "The crystal lies 12 meV per atom above another structure of this formula, one built by analogy with a form of BaMgSi, in space group P4/nmm.", "In r²SCAN, a gap as narrow as this crystal's is often half the real one, or less."]}, "run_times": {"this_property": ["The learned potential PET-OMat, relaxations of a supercell with a vacancy (71 atoms, 1 defect position): 25 s on 16 vCPUs (Intel Xeon).", "r²SCAN relaxation in a fixed cell, 3 runs (8 k-points): from 28 s (71 atoms, 5 steps) to 59 s (72 atoms, 4 steps) on 16 vCPUs, summing to 2.0 min.", "r²SCAN single point, 6 runs (71 atoms): from 16 s (8 k-points) to 76 s (8 k-points, spin-polarised) on 16 vCPUs, summing to 4.4 min.", "r²SCAN single point, 2 runs (12 atoms): 13 s (48 k-points) and 25 s (192 k-points) on 4 vCPUs (Intel Xeon).", "Together these used 1.9 vCPU-hours.", "Its runs, timed or not, include those on the perfect crystal, but not any shared ones behind its element's energy."]}}